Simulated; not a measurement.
{"formula": "La3Zn2In2", "space_group": "C2/m", "property": "magnetic ground state among collinear orders", "method": {"name": "r²SCAN", "program": "dft", "known_error": "On metals with no moment on V to Ni or in an f shell in our tests, it told rightly whether a magnet has a net moment or is an antiferromagnet in 4 of 7, gave moments to 7 of 18 that have no magnetic order, and made weak magnets' moments several times too large. Its competing phases and elements may have used any of our builds. Put on one zero, their energies agreed within 0.13 meV per atom in nine of ten, but about one magnetic run in fifty ended in another state."}, "notes": ["The moments are spins alone, and a site's is that within a sphere whose radius is about 0.4 of its atom's shortest bond.", "A label such as La1 counts that element's sites, in the structure's order."], "caution": "Some of these results are doubtful; see the notes after them.", "values": {"magnetic_order": "ferromagnetic", "kind_of_order_is_decided_in_this_method": false, "net_moment_μB_per_formula_unit": 1.04, "magnetisation_T": 0.061, "site_moments_μB": {"La1": 0.1, "La2": 0.13}, "spin_polarisation_at_fermi_level_percent": -2, "list_of_orders": [{"order": "parallel spins", "energy_meV_per_magnetic_atom": 0}, {"order": "no moments", "energy_meV_per_magnetic_atom": 5.9}]}, "structure": {"cell": {"a": 12.472, "b": 4.027, "c": 8.677, "beta": 113.71}, "sites": [["La", "2a", 0, 0, 0], ["La", "4i", 0.1979, 0, 0.6572], ["Zn", "4i", 0.3138, 0, 0.0579], ["In", "4i", 0.4713, 0, 0.6601]], "relaxed_in": "r²SCAN", "starting_structure": "a calculated one from the Alexandria database"}, "ground_state": {"method": "r²SCAN", "program": "dft", "energy_above_hull_meV_per_atom": 61}, "notes_on_the_results": {"notes": ["A second start reached a lower form with another magnetic state, so the kind of order isn't decided.", "By their coarse meshes of k-points, the list's energies can be several meV off.", "The polarisation is averaged over about 0.1 eV, and is negative since it favours the minority spin.", "Started from a learned potential's guess instead, DFT relaxes the crystal into another form, with space group C2/m and 28.24 Å³ per atom, which is 9 meV per atom lower, and which the energy above the hull doesn't count. That form has no moments.", "The magnetic order is undecided, since a rougher run with opposed spins, which are slight within the atomic spheres, ended near or below parallel spins and wasn't followed up. The values are for the lowest of the other states. DFT often gives a metal weak moments that the real one lacks, so this one's may not be real.", "No state is clearly lower than this one, of those found from seven collinear starts. The list's distances and energies, per La, are from rougher runs with fewer k-points, on the structure relaxed from parallel spins. With the full k-points, and relaxed only where that promised a gain, the best other state lies 4.7 meV per La higher. One rougher run, whose opposed spins are slight within the atomic spheres, ended 3.9 meV per La above parallel spins, and isn't counted among the other states. So parallel spins may lead by less or not at all."]}}